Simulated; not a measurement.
{"formula": "Ca2FeO3Cl", "space_group": "P4/nmm", "property": "altermagnetism and spin splitting", "method": {"name": "r²SCAN+U (U = 2.5 eV on Fe)", "program": "dft", "known_error": "Its classing of a given order agreed with a second analysis for all 137 antiferromagnets in our tests, so it is as sure as the calculated order and structure."}, "notes": ["In the calculated order, spins are opposed in all of the Fe–Fe pairs at 3.83 Å and in none at 5.42 Å. The real crystal's pattern can be another.", "The remaining notes are on the crystal's structure and ground state.", "In our tests on oxides, the gap in r²SCAN with a U missed measured ones by 0.5 eV on average, and was about as often too wide as too narrow.", "r²SCAN+U can choose the wrong magnetic order, or give one to a crystal that really has none."], "values": {"is_altermagnet": false, "largest_spin_moment_within_a_sphere_μB": 3.77}, "measured": ["Measured: ordered moment 3.89 μB (for Fe, 4 K, neutron powder diffraction).", "Measured: ordered moment 3.89 μB (for Fe, at 4 K, by neutron diffraction, on a powder)."], "structure": {"origin_choice": 2, "cell": {"a": 3.831, "c": 13.763}, "sites": [["Ca", "2c", 0.25, 0.25, 0.0934], ["Ca", "2c", 0.25, 0.25, 0.3376], ["Fe", "2c", 0.25, 0.25, 0.7945], ["O", "2c", 0.25, 0.25, 0.932], ["O", "4f", 0.75, 0.25, 0.2302], ["Cl", "2c", 0.25, 0.25, 0.5791]], "relaxed_in": "r²SCAN+U (U = 2.5 eV on Fe)", "starting_structure": "a measured one from the Crystallography Open Database"}, "ground_state": {"method": "r²SCAN+U", "program": "dft", "energy_above_hull_meV_per_atom": 6, "magnetic_order": "antiferromagnetic"}, "notes_on_the_results": {"notes": ["It isn't an altermagnet, since a translation takes one spin's atoms to the other's, which makes the two spins' bands the same at every k-point. None of the orders that were searched is one."]}}